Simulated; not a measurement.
{"material": "amorphous SiO₂/largely crystalline HfO₂ with an oxide layer of 50% Ga and 50% Po", "family": "dipole layers between amorphous silica and largely crystalline hafnia", "design": {"dopant": "Ga", "codopant": "Po", "share": 50}, "added_cations_1e14_per_cm2": {"Ga": 3.63, "Po": 3.63}, "method": "Learned potentials made this structure. NEP89 quenched the two films, and PET-MAD relaxed them, and then, with every mass set to 25 u, melted the middle of the stack at 5000 K, held it at 3200 K for 4.5 ps, cooled it to 1400 K in 9 ps and then to 100 K, and relaxed it. r²SCAN at 500 eV (PAW, Γ point, dipole correction) then relaxed it for up to 12 steps, towards 0.12 eV/Å. Atoms tagged 0 stayed where the potentials put them, and those tagged 2 moved as one body. The undoped stacks' and crystalline oxides' values were calculated beforehand in the DFT code, with the same PAW files. A threshold shift is the vacuum step of a blank, which is the same stack with a layer of HfO₂, less this stack's.", "check_against_measurements": "This method missed its check: for six elements, differences between mean shifts were 0.32 V off, where 0.25 was allowed and predicting no change gives 0.44. That supports a large change's direction, and not its size. The other quantities are unchecked. No measured shift was compared for Ga. No measured shift was compared for Po.", "limits": "There is no silicon channel, gate metal or fixed charge, and the layer was put at the interface by hand. The potentials have no explicit long-range electrostatics. PET-MAD's energies favour large dipoles more than r²SCAN's do, so it probably exaggerates differences between layers. The slab's free faces can set its gap. The melt's height is fixed by an assumed volume for each oxide, which the added thickness mostly repeats.", "note": "This is one small glass. Its step scatters from glass to glass by 0.6 to 1.2 V, depending on the layer, so only the mean of many is a prediction. A state's shares are as the DFT code divides it among the atoms, and another division would give other shares.", "zero_of_the_shifts": "The blank only adds HfO₂ to HfO₂, which should shift nothing, yet its vacuum step lies 0.26 ± 0.05 V from that of the stack with no layer, for an unknown cause. So the zero of these shifts is unsure by about that much, and those from the blank were mostly more negative than the measured ones.", "threshold_shift_of_all_cells_V": {"mean": -0.516, "standard_error": 0.066, "cells": 127, "mean_from_the_stack_with_no_layer": -0.252}, "r2SCAN": {"vacuum_step_hafnia_less_silica_eV": -0.722, "slab_gap_eV": 2.536, "highest_filled_state_shares": {"O": 0.95, "Si": 0.0, "Hf": 0.05, "Po": 0.0, "Ga": 0.0}, "lowest_empty_state_shares": {"O": 0.49, "Si": 0.02, "Hf": 0.02, "Po": 0.48, "Ga": 0.0}, "threshold_shift_V": -0.507, "largest_force_left_eV_per_angstrom": 0.046, "dopants": {"Ga": {"effective_coordination_number": 4.09, "oxygen_bond_angstrom": 1.883, "share_of_its_oxygens_on_Si": 0.2, "share_of_its_oxygens_on_Hf": 0.67}, "Po": {"effective_coordination_number": 3.35, "oxygen_bond_angstrom": 2.069, "share_of_its_oxygens_on_Si": 0.46, "share_of_its_oxygens_on_Hf": 0.38}}, "Si_O_Si_bridges": 43, "oxygens_on_one_Si": 10, "O_O_bonds": 0}, "structure_from_the_learned_potentials": {"cell_angstrom": [10.5, 10.5, 29.0], "elements": "O Si O O Si Si O O O O O Si O Si O Si O O Si O O O O Si Si O Si O Si O Si O O O Si Si O O Si O O O Si O Si O Si Si Si O O O Si Si O O O Si O O O O O O O Si O O O O O O O O O Hf Hf O O O O O O O O Hf O O O O O O O Hf O O O O O O Hf Hf O O O O Hf O Hf Hf O O O Hf Hf O O O O Hf O O O Hf O Hf O O O Hf Hf Hf O Hf O Hf O Hf Hf Hf Hf O O Hf O O Po O Ga O Po Ga O O Po O O O Ga O O O Po O O Ga", "tags": "1000001100100110001011011011110010101011100100010011000011100010000010102122111222221221122212122111122111111221111212211121222222222211112211111111111111111111111111", "positions_angstrom": [[8.39, 9.392, 9.656], [5.124, 1.172, 6.253], [5.323, 3.706, 8.591], [8.865, 1.651, 5.956], [7.66, 2.62, 6.475], [10.136, 1.412, 6.926], [7.43, 3.801, 11.659], [3.973, 0.525, 10.31], [8.237, 4.099, 6.222], [4.528, 6.225, 8.597], [8.956, 7.604, 14.377], [8.641, 9.618, 8.083], [7.549, 8.554, 5.231], [4.997, 0.27, 11.561], [1.145, 2.618, 10.17], [0.167, 6.698, 8.617], [8.772, 8.165, 7.381], [3.753, 8.69, 9.058], [2.939, 10.019, 9.542], [9.89, 0.076, 7.804], [9.778, 4.421, 10.133], [2.747, 3.047, 12.309], [0.75, 8.021, 7.821], [9.228, 7.623, 12.803], [1.498, 9.075, 12.36], [2.434, 0.303, 8.117], [7.237, 8.74, 10.614], [7.954, 7.993, 11.844], [2.162, 3.628, 10.908], [3.267, 4.189, 9.904], [5.025, 7.752, 8.641], [9.002, 6.321, 5.412], [6.362, 1.833, 10.279], [10.246, 2.674, 7.954], [8.726, 1.376, 13.651], [6.013, 2.256, 8.788], [8.095, 2.685, 14.451], [3.163, 4.462, 7.193], [10.168, 2.94, 9.567], [7.854, 3.45, 18.126], [6.256, 9.878, 11.161], [3.552, 1.296, 5.873], [1.809, 5.321, 6.891], [7.882, 1.233, 12.293], [9.44, 5.14, 6.441], [1.423, 5.681, 8.444], [2.34, 0.419, 6.507], [10.391, 5.574, 11.09], [8.935, 7.883, 5.772], [7.305, 10.165, 7.358], [1.931, 9.502, 10.798], [10.472, 3.397, 17.994], [4.047, 4.688, 8.585], [1.264, 8.144, 6.272], [5.156, 1.198, 7.891], [0.493, 4.634, 6.171], [6.263, 7.804, 9.698], [7.702, 2.28, 11.114], [9.01, 2.041, 10.205], [9.471, 5.82, 7.918], [0.996, 1.225, 6.101], [10.416, 8.448, 5.368], [9.671, 6.068, 12.42], [2.024, 6.709, 6.025], [6.22, 2.295, 5.763], [6.49, 9.203, 6.31], [7.465, 2.416, 8.079], [5.609, 8.139, 7.165], [10.427, 6.93, 10.17], [2.268, 9.375, 5.984], [1.372, 4.987, 11.465], [5.518, 10.246, 5.575], [4.363, 5.109, 23.719], [8.389, 5.173, 19.897], [6.848, 10.358, 21.951], [8.323, 3.358, 23.338], [9.392, 6.988, 19.508], [7.087, 5.845, 13.902], [5.297, 3.379, 17.951], [1.598, 3.355, 21.952], [4.365, 8.607, 23.716], [6.845, 3.359, 21.956], [9.57, 3.366, 21.751], [4.366, 1.608, 23.716], [1.83, 8.501, 16.244], [5.733, 5.109, 22.246], [4.323, 10.36, 21.759], [0.483, 10.249, 18.088], [0.49, 6.926, 18.118], [1.598, 6.855, 21.955], [1.923, 1.603, 23.766], [9.618, 1.61, 23.704], [7.509, 1.298, 16.725], [0.484, 5.105, 22.238], [5.415, 8.638, 20.191], [7.177, 8.609, 23.767], [1.922, 5.102, 23.768], [10.348, 1.669, 16.128], [3.026, 8.575, 19.09], [8.251, 1.428, 19.518], [6.498, 1.764, 18.43], [0.487, 8.604, 22.235], [4.319, 6.86, 21.76], [9.079, 4.894, 15.877], [0.192, 8.585, 20.125], [5.364, 0.047, 15.208], [9.668, 10.381, 19.648], [5.476, 1.443, 20.14], [7.912, 6.498, 15.691], [0.488, 1.604, 22.235], [7.178, 1.607, 23.766], [2.242, 1.028, 15.807], [2.378, 3.591, 17.228], [1.5, 1.676, 17.548], [9.328, 3.274, 19.688], [1.923, 8.606, 23.766], [8.287, 8.799, 19.235], [6.847, 6.858, 21.956], [1.6, 10.355, 21.95], [6.793, 5.233, 18.5], [5.69, 7.11, 18.224], [4.04, 3.606, 14.919], [9.616, 5.11, 23.712], [4.316, 6.969, 19.647], [9.618, 8.606, 23.707], [8.324, 6.856, 23.339], [4.318, 3.363, 21.761], [9.57, 6.859, 21.75], [7.176, 5.108, 23.769], [3.068, 3.354, 23.345], [8.324, 10.356, 23.336], [5.735, 1.607, 22.244], [9.574, 10.358, 21.75], [3.07, 10.354, 23.342], [0.475, 4.996, 20.036], [8.868, 2.984, 16.339], [8.23, 6.569, 17.828], [1.294, 5.06, 18.251], [3.07, 6.854, 23.345], [5.736, 8.608, 22.244], [4.266, 10.354, 19.626], [5.738, 10.298, 18.166], [3.218, 5.722, 18.338], [4.221, 4.54, 16.781], [4.61, 5.23, 12.669], [7.214, 8.588, 16.369], [4.02, 1.024, 14.102], [6.173, 5.314, 16.45], [6.725, 8.66, 18.179], [0.226, 1.662, 20.081], [6.345, 4.106, 13.423], [7.177, 10.287, 15.66], [8.514, 0.004, 14.457], [1.736, 10.189, 13.551], [3.254, 8.151, 14.933], [4.18, 9.922, 12.73], [5.55, 5.333, 20.085], [2.942, 0.956, 18.676], [0.759, 0.84, 14.68], [3.365, 6.142, 15.41], [10.292, 1.656, 13.375], [5.248, 1.622, 12.495], [2.903, 4.769, 13.593], [10.438, 8.648, 12.376], [2.283, 7.746, 13.1], [1.444, 8.626, 18.121]]}, "structure_after_r2SCAN": {"cell_angstrom": [10.5, 10.5, 29.0], "elements": "O Si O O Si Si O O O O O Si O Si O Si O O Si O O O O Si Si O Si O Si O Si O O O Si Si O O Si O O O Si O Si O Si Si Si O O O Si Si O O O Si O O O O O O O Si O O O O O O O O O Hf Hf O O O O O O O O Hf O O O O O O O Hf O O O O O O Hf Hf O O O O Hf O Hf Hf O O O Hf Hf O O O O Hf O O O Hf O Hf O O O Hf Hf Hf O Hf O Hf O Hf Hf Hf Hf O O Hf O O Po O Ga O Po Ga O O Po O O O Ga O O O Po O O Ga", "tags": "1000001100100110001011011011110010101011100100010011000011100010000010102122111222221221122212122111122111111221111212211121222222222211112211111111111111111111111111", "positions_angstrom": [[8.352, 9.434, 9.66], [5.124, 1.172, 6.253], [5.323, 3.706, 8.591], [8.865, 1.651, 5.956], [7.66, 2.62, 6.475], [10.136, 1.412, 6.926], [7.401, 3.843, 11.603], [3.957, 0.534, 10.315], [8.237, 4.099, 6.222], [4.528, 6.225, 8.597], [8.93, 7.703, 14.349], [8.641, 9.618, 8.083], [7.549, 8.554, 5.231], [4.96, 0.314, 11.596], [1.138, 2.646, 10.184], [0.167, 6.698, 8.617], [8.772, 8.165, 7.381], [3.753, 8.69, 9.058], [2.942, 10.023, 9.532], [9.89, 0.076, 7.804], [9.763, 4.435, 10.123], [2.73, 3.152, 12.328], [0.75, 8.021, 7.821], [9.191, 7.651, 12.777], [1.448, 9.082, 12.312], [2.434, 0.303, 8.117], [7.2, 8.778, 10.617], [7.916, 8.0, 11.822], [2.146, 3.674, 10.909], [3.266, 4.206, 9.907], [5.025, 7.752, 8.641], [9.002, 6.321, 5.412], [6.362, 1.822, 10.266], [10.246, 2.674, 7.954], [8.69, 1.437, 13.617], [6.013, 2.256, 8.788], [8.126, 2.82, 14.35], [3.163, 4.462, 7.193], [10.162, 2.952, 9.567], [7.728, 3.62, 18.052], [6.204, 9.886, 11.22], [3.552, 1.296, 5.873], [1.809, 5.321, 6.891], [7.818, 1.283, 12.283], [9.44, 5.14, 6.441], [1.423, 5.681, 8.444], [2.34, 0.419, 6.507], [10.359, 5.6, 11.078], [8.935, 7.883, 5.772], [7.305, 10.165, 7.358], [1.909, 9.528, 10.772], [10.347, 3.519, 17.893], [4.047, 4.688, 8.585], [1.264, 8.144, 6.272], [5.156, 1.198, 7.891], [0.493, 4.634, 6.171], [6.246, 7.829, 9.703], [7.683, 2.315, 11.09], [9.006, 2.054, 10.208], [9.471, 5.82, 7.918], [0.996, 1.225, 6.101], [10.416, 8.448, 5.368], [9.653, 6.092, 12.416], [2.024, 6.709, 6.025], [6.22, 2.295, 5.763], [6.49, 9.203, 6.31], [7.465, 2.416, 8.079], [5.609, 8.139, 7.165], [10.4, 6.95, 10.157], [2.268, 9.375, 5.984], [1.355, 5.044, 11.427], [5.518, 10.246, 5.575], [4.203, 5.286, 23.613], [8.236, 5.351, 19.801], [6.688, 10.535, 21.846], [8.162, 3.536, 23.233], [9.238, 7.168, 19.416], [7.122, 5.905, 13.792], [5.18, 3.59, 17.878], [1.438, 3.532, 21.847], [4.205, 8.784, 23.61], [6.685, 3.536, 21.85], [9.41, 3.544, 21.645], [4.206, 1.785, 23.61], [1.677, 8.546, 16.174], [5.573, 5.286, 22.14], [4.163, 10.537, 21.653], [0.343, 10.424, 17.976], [0.331, 7.08, 18.03], [1.438, 7.032, 21.849], [1.763, 1.78, 23.66], [9.458, 1.788, 23.599], [7.403, 1.498, 16.636], [0.324, 5.283, 22.132], [5.281, 8.795, 20.064], [7.017, 8.787, 23.661], [1.762, 5.28, 23.662], [10.279, 1.822, 16.006], [2.872, 8.749, 18.998], [8.107, 1.598, 19.429], [6.369, 1.94, 18.351], [0.327, 8.781, 22.13], [4.159, 7.038, 21.655], [8.991, 5.046, 15.854], [0.052, 8.763, 20.003], [5.232, 0.415, 15.215], [9.52, 10.56, 19.553], [5.323, 1.62, 20.025], [7.802, 6.638, 15.63], [0.328, 1.782, 22.129], [7.018, 1.784, 23.66], [2.178, 1.107, 15.735], [2.241, 3.761, 17.072], [1.387, 1.836, 17.472], [9.192, 3.447, 19.602], [1.763, 8.784, 23.661], [8.14, 8.981, 19.13], [6.687, 7.035, 21.851], [1.44, 10.533, 21.844], [6.654, 5.394, 18.419], [5.506, 7.256, 18.092], [3.982, 3.745, 14.854], [9.456, 5.288, 23.606], [4.154, 7.137, 19.549], [9.458, 8.784, 23.601], [8.164, 7.034, 23.234], [4.158, 3.541, 21.655], [9.41, 7.036, 21.645], [7.016, 5.285, 23.663], [2.908, 3.531, 23.239], [8.164, 10.534, 23.231], [5.575, 1.785, 22.139], [9.413, 10.536, 21.645], [2.91, 10.532, 23.236], [0.326, 5.149, 19.916], [8.795, 3.133, 16.29], [8.073, 6.767, 17.744], [1.14, 5.22, 18.134], [2.91, 7.031, 23.239], [5.576, 8.786, 22.138], [4.14, 10.515, 19.534], [5.631, 10.472, 18.074], [3.053, 5.883, 18.236], [4.094, 4.727, 16.711], [4.66, 5.328, 12.595], [7.014, 8.741, 16.256], [3.883, 1.235, 14.04], [6.079, 5.459, 16.319], [6.566, 8.8, 18.089], [0.084, 1.83, 19.962], [6.37, 4.178, 13.366], [7.024, 10.469, 15.621], [8.418, 0.108, 14.466], [1.658, 10.143, 13.575], [3.113, 8.344, 14.874], [4.113, 10.028, 12.783], [5.396, 5.518, 19.974], [2.833, 1.122, 18.558], [0.689, 0.884, 14.636], [3.365, 6.332, 15.284], [10.256, 1.616, 13.268], [5.191, 1.716, 12.453], [2.955, 4.957, 13.51], [10.392, 8.663, 12.305], [2.265, 7.774, 13.034], [1.276, 8.789, 18.055]]}, "run_times": ["melt and quench of 2 cells with the learned potential PET-MAD, 64 runs (166 atoms): 2,006 to 6,921 s each on 4 vCPUs (AMD EPYC, Intel Xeon).", "r²SCAN relaxation, 128 runs (166 atoms): 451 to 1,874 s each on 16 vCPUs (AMD EPYC, Intel Xeon).", "HSE06 single point, 4 runs (166 atoms): 658 to 1,834 s each on 16 vCPUs (AMD EPYC, Intel Xeon)."]}